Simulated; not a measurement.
{"formula": "Bi9Si6O26", "space_group": "P1", "property": "electric field gradients and quadrupole couplings", "method": {"name": "r²SCAN", "program": "dft", "known_error": "In our tests on 74 crystals, none a known magnet or with a U, 83 quadrupole couplings lay typically 10% from the measured ones, but small ones can be far off, and in four salts with nearly degenerate d orbitals Fe's Mössbauer splittings were mostly 1.6 to 3 times too large."}, "notes": ["The gradients are for atoms at rest. Vzz is the tensor's principal value of largest size. A coupling is the size of eQVzz/h, for the isotope's tabulated quadrupole moment Q (Stone, IAEA, INDC(NDS)-0833, 2021, and for Bi arXiv:2503.19488). A site's number counts its element's sites in the structure's order. The gradients are calculated with harder PAW data than usual, which can change the gradients at elements other than Bi by about a tenth.", "Spin–orbit coupling is left out, which can move the gradients at and beside Bi. In our tests it moved some heavy elements' by next to nothing, and Bi's in Bi₂Se₃ by over half.", "The gradients are those of the magnetic state, whose order, uneven filling of the orbitals or slight distortion can give a site a gradient or an asymmetry that the structure's symmetry forbids. Where it makes a site's atoms differ, the largest is given. An NQR line leaves out the hyperfine field of that order, which would split it.", "The remaining notes are on the crystal's structure and ground state.", "Where the moments lie on non-metals, the gap in r²SCAN can be far narrower than a hybrid functional's.", "r²SCAN can choose the wrong magnetic order, or give one to a crystal that really has none."], "caution": "Some of these results are doubtful; see the notes after them.", "values": {"sites": {"Bi1": {"Vzz_1e21_V_per_m2": -31.3, "asymmetry": 0.78, "Vzz_axis": "at 55° to its shortest bond (to O)", "isotope": "209Bi", "quadrupole_coupling_size_MHz": 320, "highest_NQR_line_MHz": 50.5}, "Bi2": {"Vzz_1e21_V_per_m2": -36.9, "asymmetry": 0.93, "Vzz_axis": "at 58° to its shortest bond (to O)", "isotope": "209Bi", "quadrupole_coupling_size_MHz": 376, "highest_NQR_line_MHz": 58.1}, "Bi3": {"Vzz_1e21_V_per_m2": -19.0, "asymmetry": 0.59, "Vzz_axis": "at 42° to its shortest bond (to O)", "isotope": "209Bi", "quadrupole_coupling_size_MHz": 194, "highest_NQR_line_MHz": 31.4}, "Bi4": {"Vzz_1e21_V_per_m2": -42.5, "asymmetry": 0.73, "Vzz_axis": "at 38° to its shortest bond (to O)", "isotope": "209Bi", "quadrupole_coupling_size_MHz": 434, "highest_NQR_line_MHz": 69.1}, "Bi5": {"Vzz_1e21_V_per_m2": -37.3, "asymmetry": 0.49, "Vzz_axis": "at 31° to its shortest bond (to O)", "isotope": "209Bi", "quadrupole_coupling_size_MHz": 380, "highest_NQR_line_MHz": 62.1}, "Bi6": {"Vzz_1e21_V_per_m2": -32.4, "asymmetry": 0.79, "Vzz_axis": "towards a neighbouring O", "isotope": "209Bi", "quadrupole_coupling_size_MHz": 330, "highest_NQR_line_MHz": 52.2}, "Bi7": {"Vzz_1e21_V_per_m2": -26.9, "asymmetry": 0.28, "Vzz_axis": "at 33° to its shortest bond (to O)", "isotope": "209Bi", "quadrupole_coupling_size_MHz": 275, "highest_NQR_line_MHz": 45.5}, "Bi8": {"Vzz_1e21_V_per_m2": -38.2, "asymmetry": 0.24, "Vzz_axis": "at 42° to its shortest bond (to O)", "isotope": "209Bi", "quadrupole_coupling_size_MHz": 390, "highest_NQR_line_MHz": 64.7}, "Bi9": {"Vzz_1e21_V_per_m2": -32.4, "asymmetry": 0.7, "Vzz_axis": "at 45° to its shortest bond (to O)", "isotope": "209Bi", "quadrupole_coupling_size_MHz": 331, "highest_NQR_line_MHz": 52.9}, "Si1": {"Vzz_1e21_V_per_m2": 2.03, "asymmetry": 0.99}, "Si2": {"Vzz_1e21_V_per_m2": 2.48, "asymmetry": 0.96}, "Si3": {"Vzz_1e21_V_per_m2": 2.58, "asymmetry": 0.58}, "Si4": {"Vzz_1e21_V_per_m2": -2.22, "asymmetry": 0.74}, "Si5": {"Vzz_1e21_V_per_m2": -1.47, "asymmetry": 0.2}, "Si6": {"Vzz_1e21_V_per_m2": -1.83, "asymmetry": 0.2}, "O1": {"Vzz_1e21_V_per_m2": -4.65, "asymmetry": 0.52, "isotope": "17O", "quadrupole_coupling_size_MHz": 2.88, "highest_NQR_line_MHz": 0.824}, "O2": {"Vzz_1e21_V_per_m2": -4.73, "asymmetry": 0.93, "isotope": "17O", "quadrupole_coupling_size_MHz": 2.93, "highest_NQR_line_MHz": 0.783}, "O3": {"Vzz_1e21_V_per_m2": -5.59, "asymmetry": 0.11, "isotope": "17O", "quadrupole_coupling_size_MHz": 3.46, "highest_NQR_line_MHz": 1.04}, "O4": {"Vzz_1e21_V_per_m2": 3.94, "asymmetry": 0.7, "isotope": "17O", "quadrupole_coupling_size_MHz": 2.44, "highest_NQR_line_MHz": 0.679}, "O5": {"Vzz_1e21_V_per_m2": 4.98, "asymmetry": 0.72, "isotope": "17O", "quadrupole_coupling_size_MHz": 3.08, "highest_NQR_line_MHz": 0.854}, "O6": {"Vzz_1e21_V_per_m2": -4.15, "asymmetry": 0.9, "isotope": "17O", "quadrupole_coupling_size_MHz": 2.57, "highest_NQR_line_MHz": 0.691}, "O7": {"Vzz_1e21_V_per_m2": 6.9, "asymmetry": 0.84, "isotope": "17O", "quadrupole_coupling_size_MHz": 4.27, "highest_NQR_line_MHz": 1.16}, "O8": {"Vzz_1e21_V_per_m2": 7.4, "asymmetry": 0.94, "isotope": "17O", "quadrupole_coupling_size_MHz": 4.58, "highest_NQR_line_MHz": 1.22}, "O9": {"Vzz_1e21_V_per_m2": -6.83, "asymmetry": 0.86, "isotope": "17O", "quadrupole_coupling_size_MHz": 4.23, "highest_NQR_line_MHz": 1.14}, "O10": {"Vzz_1e21_V_per_m2": 7.52, "asymmetry": 0.1, "isotope": "17O", "quadrupole_coupling_size_MHz": 4.65, "highest_NQR_line_MHz": 1.39}, "O11": {"Vzz_1e21_V_per_m2": 8.77, "asymmetry": 0.43, "isotope": "17O", "quadrupole_coupling_size_MHz": 5.43, "highest_NQR_line_MHz": 1.58}, "O12": {"Vzz_1e21_V_per_m2": 7.38, "asymmetry": 0.12, "isotope": "17O", "quadrupole_coupling_size_MHz": 4.57, "highest_NQR_line_MHz": 1.37}, "O13": {"Vzz_1e21_V_per_m2": 5.58, "asymmetry": 0.98, "isotope": "17O", "quadrupole_coupling_size_MHz": 3.45, "highest_NQR_line_MHz": 0.917}, "O14": {"Vzz_1e21_V_per_m2": 4.84, "asymmetry": 0.77, "isotope": "17O", "quadrupole_coupling_size_MHz": 3.0, "highest_NQR_line_MHz": 0.823}, "O15": {"Vzz_1e21_V_per_m2": 4.62, "asymmetry": 0.56, "isotope": "17O", "quadrupole_coupling_size_MHz": 2.86, "highest_NQR_line_MHz": 0.814}, "O16": {"Vzz_1e21_V_per_m2": 17.7, "asymmetry": 0.1, "isotope": "17O", "quadrupole_coupling_size_MHz": 10.9, "highest_NQR_line_MHz": 3.27}, "O17": {"Vzz_1e21_V_per_m2": 5.47, "asymmetry": 0.64, "isotope": "17O", "quadrupole_coupling_size_MHz": 3.38, "highest_NQR_line_MHz": 0.95}, "O18": {"Vzz_1e21_V_per_m2": -5.51, "asymmetry": 1.0, "isotope": "17O", "quadrupole_coupling_size_MHz": 3.41, "highest_NQR_line_MHz": 0.902}, "O19": {"Vzz_1e21_V_per_m2": 5.58, "asymmetry": 0.91, "isotope": "17O", "quadrupole_coupling_size_MHz": 3.46, "highest_NQR_line_MHz": 0.928}, "O20": {"Vzz_1e21_V_per_m2": -4.26, "asymmetry": 0.95, "isotope": "17O", "quadrupole_coupling_size_MHz": 2.64, "highest_NQR_line_MHz": 0.703}, "O21": {"Vzz_1e21_V_per_m2": 5.33, "asymmetry": 0.95, "isotope": "17O", "quadrupole_coupling_size_MHz": 3.3, "highest_NQR_line_MHz": 0.879}, "O22": {"Vzz_1e21_V_per_m2": 5.22, "asymmetry": 0.08, "isotope": "17O", "quadrupole_coupling_size_MHz": 3.23, "highest_NQR_line_MHz": 0.969}, "O23": {"Vzz_1e21_V_per_m2": 6.74, "asymmetry": 0.69, "isotope": "17O", "quadrupole_coupling_size_MHz": 4.17, "highest_NQR_line_MHz": 1.16}, "O24": {"Vzz_1e21_V_per_m2": -6.02, "asymmetry": 0.94, "isotope": "17O", "quadrupole_coupling_size_MHz": 3.73, "highest_NQR_line_MHz": 0.996}, "O25": {"Vzz_1e21_V_per_m2": 6.65, "asymmetry": 0.6, "isotope": "17O", "quadrupole_coupling_size_MHz": 4.12, "highest_NQR_line_MHz": 1.16}, "O26": {"Vzz_1e21_V_per_m2": -3.99, "asymmetry": 0.76, "isotope": "17O", "quadrupole_coupling_size_MHz": 2.47, "highest_NQR_line_MHz": 0.681}}}, "structure": {"cell": {"a": 7.26, "b": 9.574, "c": 9.589, "alpha": 60.84, "beta": 89.55, "gamma": 89.45}, "sites": [["Bi", "1a", 0, 0, 0], ["Bi", "1a", 0.0021, 0.4559, 0.7527], ["Bi", "1a", 0.1816, 0.8718, 0.6765], ["Bi", "1a", 0.475, 0.9648, 0.2284], ["Bi", "1a", 0.4817, 0.4635, 0.9967], ["Bi", "1a", 0.4876, 0.2439, 0.7264], ["Bi", "1a", 0.6657, 0.8974, 0.6462], ["Bi", "1a", 0.7484, 0.5526, 0.3221], ["Bi", "1a", 0.9933, 0.2293, 0.2239], ["Si", "1a", 0.4393, 0.243, 0.3638], ["Si", "1a", 0.4446, 0.6041, 0.583], ["Si", "1a", 0.4477, 0.8232, 0.01], ["Si", "1a", 0.939, 0.6282, 0.961], ["Si", "1a", 0.9406, 0.843, 0.3883], ["Si", "1a", 0.945, 0.1964, 0.6075], ["O", "1a", 0.0014, 0.0908, 0.5199], ["O", "1a", 0.0021, 0.7541, 0.5763], ["O", "1a", 0.0406, 0.2407, 0.9873], ["O", "1a", 0.0864, 0.9861, 0.2818], ["O", "1a", 0.0921, 0.1525, 0.7523], ["O", "1a", 0.1125, 0.5698, 0.888], ["O", "1a", 0.2729, 0.2858, 0.2342], ["O", "1a", 0.2781, 0.912, 0.0535], ["O", "1a", 0.2853, 0.4678, 0.6785], ["O", "1a", 0.4166, 0.7197, 0.3957], ["O", "1a", 0.4293, 0.3281, 0.4737], ["O", "1a", 0.4319, 0.6344, 0.0761], ["O", "1a", 0.447, 0.0479, 0.4791], ["O", "1a", 0.4578, 0.7092, 0.6764], ["O", "1a", 0.4606, 0.9173, 0.8146], ["O", "1a", 0.5649, 0.2153, 0.956], ["O", "1a", 0.6136, 0.3153, 0.2379], ["O", "1a", 0.6193, 0.8575, 0.0993], ["O", "1a", 0.6227, 0.4837, 0.6161], ["O", "1a", 0.7397, 0.9277, 0.3769], ["O", "1a", 0.7408, 0.1328, 0.6862], ["O", "1a", 0.7539, 0.5849, 0.8935], ["O", "1a", 0.9361, 0.7243, 0.3154], ["O", "1a", 0.9395, 0.5388, 0.1516], ["O", "1a", 0.9429, 0.3846, 0.4883], ["O", "1a", 0.9662, 0.8231, 0.873]], "relaxed_in": "r²SCAN", "starting_structure": "a calculated one from the Materials Project"}, "ground_state": {"method": "r²SCAN", "program": "dft", "energy_above_hull_meV_per_atom": 82, "magnetic_order": "ferromagnetic", "kind_of_order_is_decided_in_this_method": false}, "notes_on_the_results": {"notes": ["By Löwdin's projections, Bi4's p orbital along the axis of Vzz holds 0.59 electrons, and the two across it 0.48 each on average; Bi5's p orbital along the axis of Vzz holds 0.57 electrons, and the two across it 0.47 each on average; Bi8's p orbital along the axis of Vzz holds 0.57 electrons, and the two across it 0.48 each on average. These counts move charge from anions to cations, so they compare only between sites with like neighbours, and to about 0.03 electron. In our tests an imbalance of under 0.2 electron followed the gradient poorly.", "Where the asymmetry is near 1, Vzz's sign and axis say little.", "The remaining notes are on the crystal's structure and ground state.", "The crystal's relaxation began in space group P3 with 41 atoms in the primitive cell, and didn't keep that symmetry.", "The magnetic order is undecided, since the lowest states are too close to rank with confidence.", "The gap depends on the order: in r²SCAN and on the same k-points, another state, with opposed spins and no net moment, has a gap that is 0.05 eV wider."]}, "run_times": {"this_property": ["r²SCAN single point with electric field gradients (82 atoms, 36 k-points, spin-polarised, 800 eV cutoff): 15 min on 32 vCPUs (AMD EPYC).", "r²SCAN single point (82 atoms, 36 k-points, spin-polarised): 15 min on 16 vCPUs (AMD EPYC).", "Together these used 12 vCPU-hours."]}}